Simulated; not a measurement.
{"formula": "NiSbF", "space_group": "Pmn2_1", "property": "relaxed structure and formation energy", "method": {"name": "r²SCAN", "program": "dft", "known_error": "On oxides and halides in our tests, it missed measured formation enthalpies by 0.07 eV per atom and volumes by 1% on average. Its competing phases and elements may have used any of our builds. Put on one zero, their energies agreed within 0.13 meV per atom in nine of ten, but about one magnetic run in fifty ended in another state."}, "notes": ["The values with spin–orbit coupling rest on a further run, with no atom moved and the spins started along c. All the others leave it out.", "The hull is built from a list of measured and predicted phases of these elements, in the same method. Most of those were relaxed by a learned potential and then loosely by DFT, which in a few left the potential's cell as it was.", "In our tests the cohesive energies of 22 transition metals missed by 0.4 eV per atom on average, and a compound carries its elements' errors in proportion.", "The states at the Fermi level are averaged over about 0.1 eV.", "Our list of phases has no other structure of this formula, so none was compared.", "Without a U, r²SCAN can turn an insulating oxide or halide with moments into a metal.", "r²SCAN can give a metal moments that are too large, or that the real one lacks, and can choose the wrong order."], "caution": "Some of these results are doubtful; see the notes after them.", "structure": {"cell": {"a": 3.547, "b": 6.05, "c": 4.73}, "sites": [["Ni", "2a", 0, 0.1865, 0], ["Sb", "2a", 0, 0.5724, 0.2392], ["F", "2a", 0, -0.054, 0.7081]], "relaxed_in": "r²SCAN", "before_relaxation": {"source": "a calculated one from the Open Quantum Materials Database", "space_group": "Pmn2_1", "cell": {"a": 3.459, "b": 5.071, "c": 5.486}, "sites": [["Ni", "2a", 0, 0.2136, 0], ["Sb", "2a", 0, 0.4479, 0.4037], ["F", "2a", 0, 0.0026, 0.6756]]}}, "values": {"formation_energy_eV_per_atom": -0.803, "energy_above_hull_meV_per_atom": 446, "cohesive_energy_eV_per_atom": 3.5, "band_gap_eV": 0.0, "states_at_fermi_level_per_eV_per_atom": 0.22, "unenhanced_sommerfeld_coefficient_mJ_per_K2_per_mol_of_atoms": 0.51, "density_g_per_cm3": 6.53, "volume_Å3_per_atom": 16.91, "magnetic_order": "antiferromagnetic", "kind_of_order_is_decided_in_this_method": true, "net_moment_μB_per_formula_unit": 0.0, "formation_energy_with_spin_orbit_eV_per_atom": -0.802, "band_gap_with_spin_orbit_eV": 0.0, "states_at_fermi_level_with_spin_orbit_per_eV_per_atom": 0.22, "dimensions_of_bonding": 3, "is_polar": true, "nearest_neighbours_Å": {"Ni–F": 2.01, "Ni–Sb": 2.59}, "neighbours": {"Ni": "3 F (1 at 2.01 and 2 at 2.18 Å) and 3 Sb (1 at 2.59 and 2 at 2.61 Å)", "Sb": "3 Ni (1 at 2.59 and 2 at 2.61 Å) and 4 Sb at 3.08 Å", "F": "3 Ni (1 at 2.01 and 2 at 2.18 Å) [FNi₃ trigonal plane]"}, "shortest_distances_of_other_pairs_Å": {"Ni–Ni": 3.55}, "lowest_mixture_of_other_formulas": [{"formula": "NiSb", "space_group": "P6_3/mmc", "share_of_atoms": 0.533, "formation_energy_eV_per_atom": -0.255, "structure_is_from": "the Materials Project"}, {"formula": "SbF3", "space_group": "Ama2", "share_of_atoms": 0.267, "formation_energy_eV_per_atom": -2.482, "structure_is_from": "the Materials Project"}, {"formula": "NiF2", "space_group": "P4_2/mnm", "share_of_atoms": 0.2, "formation_energy_eV_per_atom": -2.256, "structure_is_from": "the Materials Project"}], "energy_above_that_mixture_meV_per_atom": 446}, "notes_on_the_results": {"notes": ["DFT reaches this structure both by itself and after a learned potential has taken the relaxation's first steps. No distortion of lower symmetry was looked for, except any that an order of spins or orbitals brings, so the crystal may be unstable against one.", "The crystal's relaxation moved far from the starting structure.", "Through its 3 F, Ni shares corners with 6 Ni (Ni–F–Ni 109 to 125°). That count leaves out Sb.", "The formation energy is relative to ferromagnetic fcc Ni, rhombohedral Sb and F₂ molecules.", "It has no gap, as the valence and conduction bands overlap, by at least 0.56 eV.", "With spin–orbit coupling it has no gap, as the valence and conduction bands overlap by at least 0.59 eV. Without it there is none, as they overlap by at least 0.56 eV. The two overlaps come from different k-points, so a change in them needn't all be the coupling's."]}, "run_times": {"relaxation_and_ground_state": ["The learned potential PET-OMat, first guess at the structure, which DFT may not use (6 atoms): 10 s on 4 vCPUs (Intel Xeon).", "r²SCAN single point, 25 runs: from 8 s (6 atoms, 90 k-points, spin-polarised) to 51 s (6 atoms, 840 k-points, spin-polarised) on 4 vCPUs (AMD EPYC), summing to 8.5 min.", "r²SCAN single point, 15 runs (spin-polarised): from 8 s (12 atoms, 150 k-points, light settings) to 19 s (6 atoms, 840 k-points) on 16 vCPUs (AMD EPYC), summing to 2.9 min.", "r²SCAN relaxation, 7 runs (6 atoms, spin-polarised): from 16 s (378 k-points, 5 steps) to 45 s (360 k-points, 20 steps) on 16 vCPUs (AMD EPYC), summing to 3.2 min.", "r²SCAN relaxation, 2 runs (6 atoms, 144 k-points, spin-polarised): 24 s (5 steps) and 66 s (18 steps) on 4 vCPUs (AMD EPYC).", "r²SCAN single point with band energies, 4 runs (6 atoms, 840 k-points, spin-polarised): from 15 s (bands at 21 k-points) to 46 s (bands at 963 k-points) on 16 vCPUs (AMD EPYC), summing to 2.4 min.", "r²SCAN single point with density of states (6 atoms, 192 k-points, 1,536-point k-mesh for the density of states, spin-polarised): 17 s on 16 vCPUs (AMD EPYC).", "r²SCAN+SOC single point with density of states (6 atoms, 192 k-points, 1,536-point k-mesh for the density of states): 34 s on 16 vCPUs (AMD EPYC).", "r²SCAN+SOC single point with band energies (6 atoms, 192 k-points, bands at 16 k-points): 16 s on 16 vCPUs (AMD EPYC).", "Together these used 3.2 vCPU-hours."]}}